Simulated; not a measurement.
{"formula": "MgBr2·4H2O", "space_group": "P2_1/c", "property": "spin–orbit splittings at the band edges", "method": {"name": "r²SCAN with spin–orbit coupling", "program": "dft", "known_error": "In our tests on 11 semiconductors with no atom heavier than tellurium, r²SCAN's split-off energies were typically 5% under the measured ones (in Carrier and Wei, arXiv:cond-mat/0403409), while its gaps are usually too narrow, and its spin splittings have had only one test against measurement (Sakano et al., arXiv:1205.3005)."}, "notes": ["The bands, and so the gap, were made self-consistent with spin–orbit coupling, with no atom moved.", "The crystal has an inversion, which with time reversal keeps every level twofold, so no band's spins are split.", "The remaining notes are on the crystal's structure and ground state.", "In a crystal of molecules, the gap in r²SCAN+rVV10 was typically 35 to 45% narrower than by G₀W₀ in our tests."], "values": {"r²SCAN_gap_without_the_coupling_eV": 5.21, "r²SCAN_gap_with_the_coupling_eV": 5.1, "valence_top_at": "Γ", "conduction_bottom_at": "Γ", "valence_spin_splitting_meV": 0, "valence_spin_splitting_coefficient_α_eV_Å": 0, "conduction_spin_splitting_meV": 0, "conduction_spin_splitting_coefficient_α_eV_Å": 0}, "structure": {"cell": {"a": 6.137, "b": 7.035, "c": 8.51, "beta": 110.11}, "sites": [["Mg", "2a", 0, 0, 0], ["O", "4e", 0.0016, 0.0008, 0.2412], ["O", "4e", 0.2386, 0.2132, 0.059], ["H", "4e", 0.1077, 0.5653, 0.2164], ["H", "4e", 0.1102, 0.5654, 0.837], ["H", "4e", 0.3401, 0.2308, 0.9937], ["H", "4e", 0.3435, 0.2252, 0.1743], ["Br", "4e", 0.3336, 0.7279, 0.0828]], "relaxed_in": "r²SCAN+rVV10", "starting_structure": "a guess, made by putting other elements into another crystal's structure, and relaxing or resizing it with learned potentials"}, "ground_state": {"method": "r²SCAN+rVV10", "program": "dft", "energy_above_hull_meV_per_atom": 0, "magnetic_order": "none"}, "notes_on_the_results": {"notes": ["Without the coupling, neither edge is a threefold level that lies clear of the other bands, so no split-off energy is given."]}, "run_times": {"this_property": ["r²SCAN single point (30 atoms, 24 k-points): 12 s on 4 vCPUs (Intel Xeon).", "r²SCAN single point (30 atoms, 120 k-points): 10 s on 16 vCPUs (Intel Xeon).", "r²SCAN single point with band energies (30 atoms, 24 k-points, bands at 84 k-points): 11 s on 16 vCPUs (Intel Xeon).", "r²SCAN single point with band energies (30 atoms, 24 k-points, bands at 5 k-points): 19 s on 4 vCPUs (Intel Xeon).", "r²SCAN+SOC single point with band energies (30 atoms, 24 k-points, with a search for the band edges over many further k-points): 14 s on 16 vCPUs (Intel Xeon).", "Together these used 11 vCPU-minutes."]}}